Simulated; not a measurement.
{"formula": "GdRuO3", "space_group": "Pnma", "property": "band gap", "method": {"name": "HSE06, without phonons or spin–orbit coupling", "program": "dft", "known_error": "In our one test on a magnet of a 4d or 5d metal HSE06's gap was about 2 eV wider than the measured one, and in 44 magnetic insulators of 3d metals it missed by 0.7 eV on average."}, "notes": ["HSE06's band edges were sought on its k-mesh, at points where the ground state's bands lie at or near their edges, and where its own levels pointed to a narrower gap. So a place that symmetry doesn't fix is usually taken from those bands, and is only rough.", "HSE06 with spin–orbit coupling isn't set up here for magnets.", "Coordinates of k are in the reciprocal axes of the conventional cell.", "The remaining notes are on the crystal's structure and ground state.", "r²SCAN can choose the wrong magnetic order, or give one to a crystal that really has none."], "caution": "Some of these results are doubtful; see the notes after them.", "values": {"band_gap_eV": 1.72, "gap_type": "indirect", "valence_top_at": "near k = (0.3, 0.21, 0)", "conduction_bottom_at": "zone-boundary point k = (0, 0.5, 0)", "least_direct_gap_eV": 1.79, "least_direct_gap_at": "near k = (0.33, 0.47, 0)", "band_gap_with_spin_orbit_eV": null}, "structure": {"cell": {"a": 5.944, "b": 7.57, "c": 5.205}, "sites": [["Gd", "4c", 0.0794, 0.25, 0.4679], ["Ru", "4a", 0, 0, 0], ["O", "4c", 0.4464, 0.25, 0.6222], ["O", "8d", 0.1898, 0.555, 0.6795]], "relaxed_in": "r²SCAN", "starting_structure": "a guess, made by putting other elements into another crystal's structure, and relaxing or resizing it with learned potentials"}, "ground_state": {"method": "r²SCAN", "program": "dft", "energy_above_hull_meV_per_atom": 65, "band_gap_eV": 0.28, "magnetic_order": "antiferromagnetic", "kind_of_order_is_decided_in_this_method": false}, "notes_on_the_results": {"notes": ["HSE06 can hold up moments and open a false gap in a compound of a 4d or 5d metal that is really a metal, as many ruthenates and molybdates are.", "The remaining notes are on the crystal's structure and ground state.", "The magnetic order is undecided, since the lowest states are too close to rank with confidence.", "In its magnetic order, a distortion shifts atoms by up to 0.01 Å, which is averaged out in the structure that is given.", "The ground state leaves out spin–orbit coupling, which is strong on Ru, and can change or remove the moments, and with them the order and any gap."]}, "run_times": {"this_property": ["HSE06 single point with band energies (20 atoms, 36 k-points, bands at 12 k-points, spin-polarised): 2.2 min on 16 vCPUs (AMD EPYC)."]}}